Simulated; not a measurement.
{"formula": "Y3Au2Al7", "space_group": "Cmmm", "property": "optical response and colour of a metal", "method": {"name": "r²SCAN", "program": "dft", "known_error": "In our tests on 21 metals, its reflectance near 633 nm missed the measured one by 4 percentage points in the median, but by 19 to 28 in copper, TiN and AuAl₂, and in an earlier test by 38 in VN."}, "notes": ["The spectrum is that of independent particles, without local fields or spin–orbit coupling. The free electrons' damping isn't calculated, but taken as 0.1 eV. The transitions between bands are smeared by 0.1 eV, and their lifetimes, which would smooth peaks and dips, are left out.", "A reflectance is a flat surface's at normal incidence, and the colour is that of its mirror reflection in daylight. They and ε are means over polarisations. The film is free-standing and has that mean ε, and the sunlight is AM1.5G. The sphere is far smaller than the wavelength, and a value for a range is a mean over photon energy. The dip is the lowest clear local minimum from 390 to 750 nm, and its place is only rough.", "The lowest plasmon is taken as the first energy at which ε₁ rises through zero with an ε₂ under 2, or under 5 if that zero is sharp. The strongest peak of energy loss can lie far higher. Over 8 eV ε₁ often grazes zero, so the plasmon can be many eV wide, and another zero could have counted. Its energy hasn't been tested against measurement."], "structure": {"cell": {"a": 4.262, "b": 26.843, "c": 4.229}, "sites": [["Y", "2a", 0, 0, 0], ["Y", "4j", 0, 0.3164, 0.5], ["Au", "4i", 0, 0.1326, 0], ["Al", "2c", 0.5, 0, 0.5], ["Al", "4i", 0, 0.2248, 0], ["Al", "4i", 0, 0.4193, 0], ["Al", "4j", 0, 0.0806, 0.5]], "relaxed_in": "r²SCAN", "starting_structure": "a calculated one from the Alexandria database"}, "values": {"unscreened_plasma_energy_of_free_electrons_eV": 4.04, "least_unscreened_plasma_energy_over_polarisations_eV": 2.38, "polarisation_of_plasmon_and_onset": "along a", "lowest_plasmon_eV": 13.99, "interband_onset_eV": null, "reflectance_percent": {"450 nm": 51, "550 nm": 52, "633 nm": 50, "650 nm": 51}, "permittivity_at_633_nm": {"ε1": 1.3, "ε2": 17}, "dip_in_reflectance": {"wavelength_nm": 630, "reflectance_percent": 50}, "interband_ε2": {"0.5 eV": 47, "0.75 eV": 44, "1 eV": 30, "1.25 eV": 26, "1.5 eV": 23, "2 eV": 18, "3 eV": 14, "5 eV": 8.4}, "colour_CIELAB": {"L*": 77, "a*": -2, "b*": 0, "C*": 2}, "sunlight_absorbed_by_an_opaque_piece_percent": 42, "daylight_through_a_10_nm_film_percent": 24, "width_of_hyperbolic_range_eV": 0.0, "absorption_of_a_small_sphere_in_water_um2_per_um3": {"400 to 700 nm": 16, "700 to 1350 nm": 6.0}, "mean_interband_ε2_from_800_to_2500_nm": 34}, "ground_state": {"method": "r²SCAN", "program": "dft", "energy_above_hull_meV_per_atom": 52, "magnetic_order": "none"}, "notes_on_the_results": {"notes": ["The free electrons' plasma energy is 4.04 eV (4.7 along a, 2.4 along b and 4.6 along c). The plasmon is given for light polarised along a, where the crystal conducts best. That polarisation's ε₁ first rises through zero at 1.37 eV, but with an ε₂ of 18 that is too damped to count as a plasmon. The lowest zero that is sharp, or has little loss, is the plasmon at 13.99 eV.", "For light polarised along a, the ε₂ of the transitions between bands is already over 1 at 0.3 eV, the lowest energy that is looked at, so no onset is given. A clear window, in which it stays under 1 just above the plasmon, is looked for only where the plasmon lies under 5 eV.", "At 633 nm, by axis, ε is −0.12 + 21i along a, 1.4 + 14i along b and 2.5 + 17i along c. Depending on the polarisation, it reflects 54% along a, 46% along b and 49% along c, a contrast of 8 points.", "The absorption of a small sphere of it in water has no strong, clear peak between 0.5 and 5 eV, but rises to 62 μm² per μm³ by 5 eV. The sphere's plasmon needs ε₁ near −3.5 and a small ε₂.", "From 1.37 eV to 2.49 eV, ε₁ is negative for one polarisation and positive for another, and that is the widest of several such stretches. But to count as hyperbolic it has to be larger in size than ε₂ in both, and no such range is 0.05 eV wide. Within that stretch it comes nearest at 2.32 eV, where ε is −3.8 + 17i along a, 5.7 + 21i along b and 0.75 + 16i along c.", "The remaining notes are on the crystal's structure and ground state.", "Another structure of this formula, one built by analogy with a form of Y₃Cu₂Al₇, in space group R-3m, lies 32 meV per atom below the crystal."]}, "run_times": {"this_property": ["r²SCAN single point with independent-particle optics (12 atoms, 240 k-points, 134 bands, k·p interpolation between the k-points): 2.5 min on 4 vCPUs (Intel Xeon)."]}}